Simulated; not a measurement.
{"formula": "Sr2MgPt2Sn3", "space_group": "Cm", "property": "electric field gradients and quadrupole couplings", "method": {"name": "r²SCAN", "program": "dft", "known_error": "These runs use's own PAW data, which differ from the ground state's."}, "notes": ["The gradients are for atoms at rest. Vzz is the tensor's principal value of largest size. A coupling is the size of eQVzz/h, for the isotope's tabulated quadrupole moment Q (Stone, IAEA, INDC(NDS)-0833, 2021). A site's number counts its element's sites in the structure's order.", "Spin–orbit coupling is left out, which can move the gradients at and beside Pt and Sn. In our tests it moved some heavy elements' by next to nothing, and Bi's in Bi₂Se₃ by over half."], "caution": "Some of these results are doubtful; see the notes after them.", "structure": {"cell": {"a": 11.552, "b": 4.448, "c": 7.654, "beta": 91.08}, "sites": [["Sr", "2a", 0, 0, 0], ["Sr", "2a", 0.1211, 0, 0.4959], ["Mg", "2a", 0.3892, 0, 0.3033], ["Pt", "2a", 0.2789, 0, 0.9876], ["Pt", "2a", 0.847, 0, 0.5009], ["Sn", "2a", 0.4131, 0, 0.6918], ["Sn", "2a", 0.7109, 0, 0.7961], ["Sn", "2a", 0.7157, 0, 0.1948]], "relaxed_in": "r²SCAN", "starting_structure": "a calculated one from the Open Quantum Materials Database"}, "values": {"sites": {"Sr1": {"Vzz_1e21_V_per_m2": 6.57, "asymmetry": 0.81, "isotope": "87Sr", "quadrupole_coupling_size_MHz": 48.5, "highest_NQR_line_MHz": 7.63}, "Sr2": {"Vzz_1e21_V_per_m2": -6.7, "asymmetry": 0.67, "isotope": "87Sr", "quadrupole_coupling_size_MHz": 49.4, "highest_NQR_line_MHz": 7.93}, "Mg": {"Vzz_1e21_V_per_m2": 2.35, "asymmetry": 0.24, "isotope": "25Mg", "quadrupole_coupling_size_MHz": 11.3, "highest_NQR_line_MHz": 3.35}, "Pt1": {"Vzz_1e21_V_per_m2": -6.87, "asymmetry": 0.78, "Vzz_axis": "along b"}, "Pt2": {"Vzz_1e21_V_per_m2": 6.28, "asymmetry": 0.67, "Vzz_axis": "at 63° to its shortest bond (to Mg)"}, "Sn1": {"Vzz_1e21_V_per_m2": 15.3, "asymmetry": 0.47}, "Sn2": {"Vzz_1e21_V_per_m2": 13.4, "asymmetry": 0.45}, "Sn3": {"Vzz_1e21_V_per_m2": 4.33, "asymmetry": 0.83}}}, "ground_state": {"method": "r²SCAN", "program": "dft", "energy_above_hull_meV_per_atom": 24, "magnetic_order": "none"}, "notes_on_the_results": {"notes": ["By Löwdin's projections in the DFT code, Pt1's d orbitals hold 9.11 electrons, and dxy + dx²−y² − (dxz + dyz)/2 − dz² is +0.05, with z along the axis of Vzz; Pt2's d orbitals hold 9.17 electrons, and dxy + dx²−y² − (dxz + dyz)/2 − dz² is −0.01, with z along the axis of Vzz. These counts move charge from anions to cations, so they compare only between sites with like neighbours, and to about 0.03 electron. A positive imbalance makes Vzz more positive, but uneven p orbitals, which aren't counted, often outweigh it.", "The gradient at Pt1 and Pt2 is what is left of large parts that cancel.", "At Sr1, Sr2, Mg, Sn1, Sn2 and Sn3, a coarser mesh of k-points may change the gradient by up to a quarter, or by 0.04 × 10²¹ V/m² where it is small.", "We haven't compared a gradient at Pt1 and Pt2 with measurement, so the known error doesn't cover it.", "Where the asymmetry is near 1, Vzz's sign and axis say little."]}, "run_times": {"this_property": ["r²SCAN single point with electric field gradients (8 atoms, 2,058 k-points): 2.2 min on 16 vCPUs (Intel Xeon).", "r²SCAN single point with electric field gradients on a coarser k-mesh as a check (8 atoms, 960 k-points): 4.4 min on 4 vCPUs (Intel Xeon).", "r²SCAN single point (8 atoms, 540 k-points): 24 s on 16 vCPUs (AMD EPYC).", "Together these used 59 vCPU-minutes."]}}